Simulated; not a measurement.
{"formula": "Cs", "space_group": "Fm-3m", "property": "relaxed structure and ground state", "method": {"name": "rVV10", "program": "VASP 6.6.1", "in_general": "The crystal is relaxed with density functional theory in VASP, a plane-wave PAW code, using rVV10, a nonlocal van der Waals functional, with spin. DFT starts from a learned potential's guess (PET-MAD or PET-OMat) where that lies near the starting structure, and from the starting structure too where the guess goes far. A few collinear magnetic orders are tried wherever a moment survives, and the relaxation keeps the starting symmetry unless such an order lowers it. All this is at 0 K, for perfectly ordered crystals, without zero-point energy, spin–orbit coupling or a Hubbard U. VASP gives the energies, forces and stresses, and our own optimiser moves the atoms and the cell, with the stress corrected for the finite cutoff."}, "values": {"volume_Å3_per_atom": 101.3, "density_g_per_cm3": 2.18, "formation_energy_eV_per_atom": 0.004, "band_gap_eV": 0.0, "magnetic_order": "none"}, "structure": {"cell": {"a": 7.4}, "sites": [["Cs", "4a", 0, 0, 0]], "relaxed_in": "rVV10", "starting_structure": "a calculated one from the Materials Project", "before_relaxation": {"space_group": "Fm-3m", "cell": {"a": 7.897}, "sites": [["Cs", "4a", 0, 0, 0]]}}, "notes_on_the_results": {"notes": ["Relaxed Cs: space group Fm-3m, 1 atom in the primitive cell, 101.30 Å³ per atom, 2.18 g/cm³", "Neighbours: Cs has 12 Cs at 5.23 Å [cuboctahedron].", "Formation energy: 0.004 eV per atom, from bcc Cs (space group Im-3m).", "Magnetism: no moments survive from a start with parallel spins.", "Band gap (rVV10): none, so it is a metal. The density of states at the Fermi level, averaged over about 0.1 eV, is 1.30 per eV per atom."]}, "run_times": {"this_calculation": ["VASP, rVV10 single point (1 atom, 4×4×4 k-mesh, spin-polarised, light settings): 17 s on 16 vCPUs (Intel Xeon).", "The learned potential PET-OMat, finite-difference Hessian to precondition DFT's relaxation, 3 runs (1 atom): 8 to 9 s each on 4 vCPUs (AMD EPYC), summing to 26 s.", "VASP, rVV10 relaxation, 3 runs (1 atom): from 53 s (8×8×8 k-mesh, 3 steps) to 72 s (7×7×7 k-mesh, 5 steps) on 16 vCPUs (AMD EPYC), summing to 3.0 min.", "VASP, rVV10 single point with band energies (1 atom, 432 k-points, bands at 45 k-points): 21 s on 16 vCPUs (AMD EPYC).", "Together these used 60 vCPU-minutes."]}}